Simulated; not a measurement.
{"step": "CH3C(CH2)N* → CH2C(CH2)N* + H*", "face": "NiAl(100)", "about": "Part of a network of reactions for the thermal atomic layer deposition of NiAl on itself. The slab was cut from the crystal at rev-vdW-DF2's lattice (a = 2.881 Å), and is 8.6 Å thick, with its lowest 57% of atoms held and Al outermost. In rev-vdW-DF2 its surface energy is 26% above that of the lowest face that was tried, (110), at chemical potentials midway between those of the film's equilibria with its two neighbouring solids. In rev-vdW-DF2's tests of this slab with Cl, CO and an adatom, a finer k-mesh than the energies' moved an energy of adsorption by up to 0.02 eV (1.4%), a wider cell (where the site was the same) by 0.007 eV (0.4%), and more held layers by 0.03 eV (1.9%), where the percentages are of those energies' mean size.", "method": "Plane-wave PAW DFT in our DFT code. rev-vdW-DF2 made the structures and vibrations, from starts that learned potentials proposed, and r²SCAN+rVV10, optB88-vdW and RPBE are single points on those structures. optB88-vdW is close kin to rev-vdW-DF2, so their agreement shows little, and RPBE has no dispersion, so it binds large fragments too weakly. A star marks what is adsorbed. Each fragment is alone in its cell on a clean face, where a film that grows is crowded and rough. Energies are electronic, with no zero-point energy unless they say so. The slab is Al48Ni36, with its lowest 48 atoms held, in a cell of 1.00 nm² by 25 Å, with a dipole correction. Its k-mesh is 2×2 shifted for structures and 3×3 shifted for energies, which are extrapolated from a Gaussian smearing of 0.2 eV. Each energy had a search for lower electronic states. rev-vdW-DF2's also tested for a magnet, and the other methods have spin only where it found one. Wavenumbers are with the slab held still, so by the reduced mass the stretch of a bond to one of its atoms is too low, by up to about half where that atom is much the lighter. Reactants and products are each at their lowest found, and apart, from runs that aren't among those timed here. Atoms count as bonded within 1.22 times the sum of their covalent radii plus 0.1 Å, and hollows of different stacking aren't told apart.", "search": "The learned potential PET-MAD began 18 scans and 40 guesses with the bonds half made, and refined the lowest, which it also tried at 24 other places. Another learned potential climbed from 32 copies of the lowest tops. DFT tried 2 of the lowest paths, and a lower one may exist. Moves between sites and conformers are taken to be faster than the step. One calculator jumped between all these structures, which is the likely cause of any warning on its trajectory's energy.", "known_errors": ["Against 15 barriers of small molecules on Ru, Rh, Ir and NiAl, derived from measurements (three are those of functionals that match molecular beams, one of them RPBE), the mean absolute error was 0.41 eV (46% of the mean size) in rev-vdW-DF2, 0.50 (55%) in r²SCAN+rVV10, 0.35 (39%) in optB88-vdW and 0.16 (18%) in RPBE. On average rev-vdW-DF2 put the 7 from the gas 0.56 eV (77%) too low, the 5 splittings on the surface 0.29 eV (31%) too low and the 3 recombinations 0.28 eV (22%) too high. In rev-vdW-DF2, 29 differences between them of over 0.2 eV (0.87 on average) were 58% off, and 86% had the right sign. So rev-vdW-DF2 missed our pass mark (0.2 eV and 25%, with differences under 50% off and 85% right in sign). RPBE met it. Trends between faces are barely tested. No measured case had a halogen, a precursor or a large ligand, or was on Mo or a silicide.", "A random 162 steps were searched again on PET-MAD alone, about three times as hard and from another seed. In rev-vdW-DF2 its top was over 0.1 eV lower (about 14% of a typical barrier) in 24, and that much higher in 11. Only 10 of the lower ones were converged saddles that lead to the products, and those were at most 0.5 eV lower.", "As a test of the program alone, VASP made r²SCAN+rVV10 single points on the same structures for 1099 steps of smaller fragments without spin. Its barriers differed from our DFT code's by a mean 0.004 eV (0.6% of their mean size), and by at most 0.03."], "outcome": "The top is a saddle that was converged on DFT's forces, with a negative curvature along its mode. DFT relaxations from its two sides gave the structures before and after it. Those could stop at 0.05 eV/Å, so either may be a shelf and no true minimum.", "top_above_the_reactants_eV": {"rev-vdW-DF2": 0.88, "r²SCAN+rVV10": 1.01, "optB88-vdW": 0.84, "RPBE": 0.97, "range": "0.17 eV, 18% of their mean size (0.17 eV without RPBE)"}, "reaction_energy_eV": {"rev-vdW-DF2": -0.96, "r²SCAN+rVV10": -1.03, "optB88-vdW": -1.01, "RPBE": -0.79, "range": "0.24 eV, 25% of their mean size (0.07 eV without RPBE)", "signs": "agree"}, "rates": {"about": "By transition-state theory, at kT/h over the highest in free energy of the top and the two sides, with no tunnelling, diffusion or count of equivalent paths. Where two fragments meet, a constant is per site, and is to be multiplied by both coverages. The adsorbate's atoms vibrate harmonically on a rigid slab, with imaginary modes and those under 50 cm⁻¹ raised to that, which understates the entropy of what is loosely bound.", "°C": [200, 300, 400], "forward": {"rev-vdW-DF2_zero_point_change_to_the_top_eV": -0.17, "rev-vdW-DF2_prefactor_over_the_top_at_300_°C_per_s": "2.1e+12", "log10_rate_constant_per_s": {"rev-vdW-DF2": [4.8, 6.1, 7.1], "r²SCAN+rVV10": [3.4, 5.0, 6.1], "optB88-vdW": [5.1, 6.4, 7.4], "RPBE": [3.8, 5.3, 6.4], "range": [1.7, 1.4, 1.3], "range_without_RPBE": [1.7, 1.4, 1.3]}}, "backward": {"rev-vdW-DF2_zero_point_change_to_the_top_eV": -0.06, "rev-vdW-DF2_prefactor_over_the_top_at_300_°C_per_s": "1.3e+13", "log10_rate_constant_per_s": {"rev-vdW-DF2": [-5.8, -2.5, -0.1], "r²SCAN+rVV10": [-8.0, -4.3, -1.7], "optB88-vdW": [-6.0, -2.6, -0.2], "RPBE": [-5.0, -1.8, 0.5], "range": [3.0, 2.5, 2.2], "range_without_RPBE": [2.2, 1.8, 1.6]}}}, "in_rev-vdW-DF2": {"apart": {"CH3C(CH2)N*": "C to 1 Al; N to 2 Al", "CH2C(CH2)N*": "C to 1 Al (×2); N to 2 Al", "H*": "H to 1 Al"}, "along_the_path": {"before": {"eV_against_the_top_on_the_structures_mesh": -0.88, "parting_C5–H8_Å": 1.1, "bonded": "C to 1 Al; N to 2 Al"}, "top": {"eV_against_the_top_on_the_structures_mesh": 0.0, "parting_C5–H8_Å": 1.81, "bonded": "C to 1 Al; H to 1 Al; N to 2 Al"}, "after": {"eV_against_the_top_on_the_structures_mesh": -0.14, "parting_C5–H8_Å": 2.65, "bonded": "C to 1 Al; H to 1 Al; N to 2 Al"}}, "at_the_top": {"bonds_to_the_slab_Å": {"C1–Al(s)": [2.08], "H8–Al(s)": [1.68], "N9–Al(s)": [1.89, 1.91]}, "own_bonds_Å": {"C1–H2": 1.1, "C1–H3": 1.1, "C1–C4": 1.48, "C4–C5": 1.39, "C5–H6": 1.09, "C5–H7": 1.09, "C4–N9": 1.37}, "bader_charge_e": -2.42, "bader_charges_e": {"C1": -0.59, "H2": 0.0, "H3": -0.01, "C4": 0.46, "C5": -0.06, "H6": 0.02, "H7": 0.04, "H8": -0.53, "N9": -1.75}, "work_function_eV": {"clean": 4.22, "with_it": 4.18}, "largest_move_of_a_slab_atom_Å": 0.18, "wavenumbers_cm-1": "523i 137 160 246 306 327 387 464 515 609 658 693 733 817 896 983 1009 1048 1214 1283 1376 1408 1499 2917 3005 3045 3143", "structure_Å": "C1 0.00 0.00 2.15; H2 0.66 -0.44 2.91; H3 0.07 1.10 2.21; C4 -1.40 -0.48 2.25; C5 -1.69 -1.61 3.00; H6 -2.71 -2.00 3.03; H7 -0.98 -1.98 3.74; H8 -1.13 -2.73 1.70; N9 -2.31 0.00 1.34; Al(s) 0.61 -0.34 0.18; Al(s) -0.94 -2.82 0.03; Al(s) -1.86 1.27 0.02; Al(s) -3.34 -1.02 0.10"}}, "run_times": ["a search for a fragment's poses with the learned potential PET-MAD (93 atoms): 540 s on 16 vCPUs (AMD EPYC).", "a search for a step's saddles with the learned potential PET-MAD (93 atoms): 639 s on 16 vCPUs (Intel Xeon).", "rev-vdW-DF2 search for a saddle and its ends in our DFT code, with the learned potential PET-MAD choosing the steps (93 atoms): 471 s on 16 vCPUs (AMD EPYC).", "rev-vdW-DF2 relaxation of a slab in our DFT code (84 atoms): 53 s on 16 vCPUs (Intel Xeon).", "rev-vdW-DF2 single point on a slab in our DFT code, with a search for lower electronic states, 3 runs (84 to 93 atoms): 25 to 516 s each on 16 vCPUs (AMD EPYC, Intel Xeon).", "r²SCAN+rVV10 single point on a slab in our DFT code, with a search for lower electronic states, 2 runs (84 to 93 atoms): 214 to 1,325 s each on 16 vCPUs (Intel Xeon).", "optB88-vdW single point on a slab in our DFT code, with a search for lower electronic states, 2 runs (84 to 93 atoms): 37 to 119 s each on 16 vCPUs (AMD EPYC, Intel Xeon).", "RPBE single point on a slab in our DFT code, with a search for lower electronic states, 2 runs (84 to 93 atoms): 52 to 58 s each on 16 vCPUs (AMD EPYC, Intel Xeon).", "searches for saddles and their ends with a learned potential, and not DFT (93 atoms): 17 s on one shared H100.", "rev-vdW-DF2 force constants of an adsorbate by finite differences in our DFT code, 2 runs (93 atoms): 298 to 652 s each on 16 vCPUs (Intel Xeon)."]}